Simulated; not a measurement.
{"formula": "Ca4Mg2Zn3", "space_group": "C2/m", "property": "optical response and colour of a metal", "method": {"name": "r²SCAN", "program": "dft", "known_error": "In our tests on 21 metals, its reflectance near 633 nm missed the measured one by 4 percentage points in the median, but by 19 to 28 in copper, TiN and AuAl₂, and in an earlier test by 38 in VN."}, "notes": ["The spectrum is that of independent particles, without local fields or spin–orbit coupling. The free electrons' damping isn't calculated, but taken as 0.1 eV. The transitions between bands are smeared by 0.1 eV, and their lifetimes, which would smooth peaks and dips, are left out.", "A reflectance is a flat surface's at normal incidence, and the colour is that of its mirror reflection in daylight. They and ε are means over polarisations. The film is free-standing and has that mean ε, and the sunlight is AM1.5G. The sphere is far smaller than the wavelength, and a value for a range is a mean over photon energy.", "The lowest plasmon is taken as the first energy at which ε₁ rises through zero with an ε₂ under 2, or under 5 if that zero is sharp. The strongest peak of energy loss can lie far higher. Over 8 eV ε₁ often grazes zero, so the plasmon can be many eV wide, and another zero could have counted. Its energy hasn't been tested against measurement."], "values": {"unscreened_plasma_energy_of_free_electrons_eV": 4.15, "least_unscreened_plasma_energy_over_polarisations_eV": 3.54, "polarisation_of_plasmon_and_onset": "in the direction in which the crystal conducts best", "lowest_plasmon_eV": 10.4, "interband_onset_eV": null, "reflectance_percent": {"450 nm": 57, "550 nm": 67, "633 nm": 74, "650 nm": 75}, "permittivity_at_633_nm": {"ε1": -11, "ε2": 7.2}, "interband_ε2": {"0.5 eV": 105, "0.75 eV": 55, "1 eV": 25, "1.25 eV": 15, "1.5 eV": 10, "2 eV": 6.5, "3 eV": 4.9, "5 eV": 3.3}, "plasmonic_quality_−ε1/ε2_at_633_nm": 1.5, "colour_CIELAB": {"L*": 85, "a*": 4, "b*": 9, "C*": 10}, "sunlight_absorbed_by_an_opaque_piece_percent": 26, "daylight_through_a_10_nm_film_percent": 49, "width_of_hyperbolic_range_eV": 0.0, "absorption_of_a_small_sphere_in_water_um2_per_um3": {"400 to 700 nm": 37, "700 to 1350 nm": 3.9}, "mean_interband_ε2_from_800_to_2500_nm": 36}, "structure": {"cell": {"a": 17.685, "b": 3.67, "c": 7.826, "beta": 106.06}, "sites": [["Ca", "4i", 0.2561, 0, 0.2637], ["Ca", "4i", 0.4361, 0, 0.6452], ["Mg", "4i", 0.389, 0, 0.0342], ["Zn", "2a", 0, 0, 0], ["Zn", "4i", 0.0884, 0, 0.6861]], "relaxed_in": "r²SCAN", "starting_structure": "a calculated one from the Alexandria database"}, "ground_state": {"method": "r²SCAN", "program": "dft", "energy_above_hull_meV_per_atom": 102, "magnetic_order": "none"}, "notes_on_the_results": {"notes": ["The free electrons' plasma energy is 4.15 eV (4.6 along b, 4.2 at 31° from a and 3.5 at 47° from c). The plasmon is given for light polarised in the direction in which the crystal conducts best. With the transitions between bands, the lowest plasmon lies at 10.40 eV, where that polarisation's ε₁ rises through zero and ε₂, with the free electrons' part, is 0.33.", "For light polarised in the direction in which the crystal conducts best, the ε₂ of the transitions between bands is already over 1 at 0.3 eV, the lowest energy that is looked at, so no onset is given. A clear window, in which it stays under 1 just above the plasmon, is looked for only where the plasmon lies under 5 eV.", "At 633 nm, by axis, ε is −13 + 6.3i along b, −10 + 6.2i at 20° from a and −9.4 + 9.0i at 36° from c. Depending on the polarisation, the reflectance runs from 68 to 80%, a contrast of 12 points.", "The absorption of a small sphere of it in water has no strong, clear peak between 0.5 and 5 eV, but rises to 142 μm² per μm³ by 5 eV. The sphere's plasmon needs ε₁ near −3.5 and a small ε₂."]}, "run_times": {"this_property": ["r²SCAN single point with independent-particle optics (9 atoms, 288 k-points, 144-point k-mesh for the optics, 137 bands, k·p interpolation between the k-points): 53 s on 16 vCPUs (AMD EPYC)."]}}